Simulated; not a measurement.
{"formula": "LaNiOs", "space_group": "Imma", "property": "optical response and colour of a metal", "method": {"name": "r²SCAN", "program": "dft", "known_error": "In our tests on 21 metals, its reflectance near 633 nm missed the measured one by 4 percentage points in the median, but by 19 to 28 in copper, TiN and AuAl₂, and in an earlier test by 38 in VN."}, "notes": ["The spectrum is that of independent particles, without local fields or spin–orbit coupling. The free electrons' damping isn't calculated, but taken as 0.1 eV. The transitions between bands are smeared by 0.1 eV, and their lifetimes, which would smooth peaks and dips, are left out.", "A reflectance is a flat surface's at normal incidence, and the colour is that of its mirror reflection in daylight. They and ε are means over polarisations. The film is free-standing and has that mean ε, and the sunlight is AM1.5G. The sphere is far smaller than the wavelength, and a value for a range is a mean over photon energy. The dip is the lowest clear local minimum from 390 to 750 nm, and its place is only rough.", "These are the figures of the magnetic order that is given, and can change much with that order. The plasma energy and colour can be far off if the moments are false. r²SCAN misplaces the f levels of La, so the transitions from or to them are unreliable.", "The lowest plasmon is taken as the first energy at which ε₁ rises through zero with an ε₂ under 2, or under 5 if that zero is sharp. The strongest peak of energy loss can lie far higher. Over 8 eV ε₁ often grazes zero, so the plasmon can be many eV wide, and another zero could have counted. Its energy hasn't been tested against measurement."], "caution": "The crystal's structure or ground state is in some doubt; see the notes after the results.", "values": {"unscreened_plasma_energy_of_free_electrons_eV": 3.99, "least_unscreened_plasma_energy_over_polarisations_eV": 2.95, "polarisation_of_plasmon_and_onset": "along a", "lowest_plasmon_eV": 13.22, "interband_onset_eV": null, "reflectance_percent": {"450 nm": 51, "550 nm": 56, "633 nm": 58, "650 nm": 59}, "permittivity_at_633_nm": {"ε1": 0.22, "ε2": 26}, "dip_in_reflectance": {"wavelength_nm": 440, "reflectance_percent": 51}, "interband_ε2": {"0.5 eV": 61, "0.75 eV": 54, "1 eV": 43, "1.25 eV": 34, "1.5 eV": 31, "2 eV": 26, "3 eV": 20, "5 eV": 10}, "colour_CIELAB": {"L*": 80, "a*": 0, "b*": 4, "C*": 4}, "sunlight_absorbed_by_an_opaque_piece_percent": 40, "daylight_through_a_10_nm_film_percent": 18, "width_of_hyperbolic_range_eV": 0.0, "absorption_of_a_small_sphere_in_water_um2_per_um3": {"400 to 700 nm": 12, "700 to 1350 nm": 4.0}, "mean_interband_ε2_from_800_to_2500_nm": 44}, "structure": {"cell": {"a": 5.035, "b": 5.472, "c": 7.792}, "sites": [["La", "4e", 0, 0.25, 0.62], ["Ni", "4a", 0, 0, 0], ["Os", "4c", 0.25, 0.25, 0.25]], "relaxed_in": "r²SCAN", "starting_structure": "a calculated one from the Open Quantum Materials Database"}, "ground_state": {"method": "r²SCAN", "program": "dft", "energy_above_hull_meV_per_atom": 0, "magnetic_order": "ferromagnetic", "kind_of_order_is_decided_in_this_method": false}, "notes_on_the_results": {"notes": ["The free electrons' plasma energy is 3.99 eV (5.5 along a, 3.0 along b and 3.0 along c). The plasmon is given for light polarised along a, where the crystal conducts best. That polarisation's ε₁ first rises through zero at 3.00 eV, but with an ε₂ of 21 that is too damped to count as a plasmon. The lowest zero that is sharp, or has little loss, is the plasmon at 13.22 eV.", "For light polarised along a, the ε₂ of the transitions between bands is already over 1 at 0.3 eV, the lowest energy that is looked at, so no onset is given. A clear window, in which it stays under 1 just above the plasmon, is looked for only where the plasmon lies under 5 eV.", "At 633 nm, by axis, ε is −2.1 + 27i along a, 4.7 + 26i along b and −2.0 + 27i along c. Depending on the polarisation, it reflects 60% along a, 55% along b and 59% along c, a contrast of 5 points.", "The absorption of a small sphere of it in water has no strong, clear peak between 0.5 and 5 eV, but rises to 49 μm² per μm³ by 5 eV. The sphere's plasmon needs ε₁ near −3.5 and a small ε₂.", "From 0.51 eV to 2.99 eV, ε₁ is negative for one polarisation and positive for another, and that is the widest of several such stretches. But to count as hyperbolic it has to be larger in size than ε₂ in both, and no such range is 0.05 eV wide. Within that stretch it comes nearest at 1.37 eV, where ε is −9.9 + 34i along a, 8.7 + 29i along b and 7.9 + 33i along c.", "The remaining notes are on the crystal's structure and ground state.", "The magnetic order is undecided, since the lowest states are too close to rank with confidence. DFT often gives a metal weak moments that the real one lacks, so this one's may not be real."]}, "run_times": {"this_property": ["r²SCAN single point with independent-particle optics (6 atoms, 10×10×10 k-mesh, 123 bands, k·p interpolation between the k-points, spin-polarised): 2.1 min on 16 vCPUs (Intel Xeon)."]}}